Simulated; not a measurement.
{"title": "A matched pair for the selective deposition of HfO₂: HfCl₄, with BuSH as the inhibitor, on Cu(111) and on fluorinated Si₃N₄", "precursor": "HfCl₄ [hafnium tetrachloride]", "inhibitor": "BuSH [butanethiol]", "co-reactant": "H₂O [water]", "series": ["Selective deposition: HfCl₄ [hafnium tetrachloride], after BuSH [butanethiol], on two surfaces. The first is bare Cu(111), and the second is each member in turn"], "method": "Plane-wave PAW DFT, on periodic slabs. Learned potentials quenched any glass and proposed the poses and paths, and r²SCAN+rVV10 refined the lowest, so it gives the structures, bond lengths and charges. The other functionals' energies are single points on those structures, with hybrids only where the slab has a gap. A lower pose or path may exist, and only a few sorts of first reaction were searched. On a layer those were up to three sorts at what is left of the surface, and one attack on the inhibitor.", "known_errors": "Such calculations failed our test of whether they predict a measured selectivity. A kinetic rule, which we fixed beforehand, turned their energies into a call of growth on one surface, on the other, or with no selectivity. It was right for 22 of 50 published cases (44%), where always saying “no selectivity” is right for 25. Of the 25 selective cases it got 6 and had 3 backwards, and it called 9 of the other 25 selective. Where all the functionals agreed it was right for 19 of 38. On 24 further cases it got 11, as does that same guess. This tests the slabs, the energies and that rule together, and says nothing of any one energy's accuracy. The simpler comparisons of rates that are given here weren't tested themselves, and neither they nor the methods' agreement should be read as a forecast of whether or where a film grows. Each surface is one small, ideal patch, which is taken to stay as it is. A rate is that of the most reactive site that was found, however scarce, so a face with few such sites can seem as reactive as one with many. Steps, grain boundaries, dirt, later reactions, the precursor's decomposition in the gas and the growth of nuclei are left out, so a ratio of first steps' rates isn't a film's selectivity. This method's transition states missed our check against measurements: r²SCAN+rVV10 put 18 of 19, mostly of small molecules on silicon and metals, lower against the gas than experiments do, and was off by 0.38 eV on average (76% of their mean size, or 3.7 decades in a rate at 250 °C), and rev-vdW-DF2 by 0.30 eV (59%). A second check judged r²SCAN+rVV10's mean errors by pass marks that we fixed beforehand. Its measurements are mostly of small molecules, and its desorptions mostly of weakly bound ones, near 200 K. The 55 free-energy barriers to desorption from metals were 22% off, mostly too high, which passes, but is no better than guessing one value for all (rev-vdW-DF2 was 30% off, mostly too low, and misses). Without Au and Ag r²SCAN+rVV10's error is 32%, which would miss. The 31 on bare oxides and graphite were 18% off, which passes (rev-vdW-DF2 was 29% off, and misses). The 20 prefactors of desorption were 1.5 decades off, mostly too high, which only just passes, but is no better than guessing one value for all. The 16 free-energy barriers to a first reaction on metals were 26% off, mostly too low, which misses (rev-vdW-DF2 was 26% off, mostly too low, and misses). The 14 free-energy barriers to a layer's decomposition on metals were 51% off, mostly too high, which misses, and is no better than guessing one value for all (rev-vdW-DF2 was 50% off, and misses). The worst was four times too high, in a perfect layer that left its fragments no free site, and 3 more layers gave no value. The 10 chances that a precursor reacts at a collision were 4.2 decades off, too high in 8, which misses, and is no better than guessing one value for all (rev-vdW-DF2 was 4.0 decades off, too high in 8, and misses). About half of those references are our estimates from the dose that saturates a face, whereas the calculation is for its best site. The 12 chances that H₂ or CH₄ reacts at a collision with a metal were 1.6 decades off, too high in 12, which passes (rev-vdW-DF2 was 1.0 decades off, too high in 10, and passes). The 43 full layers' densities were 27% off, which misses. On metals the outcome was right for 42 of 43 molecules that react on heating, and 18 of 27 that leave whole, which misses. Another 5 of its slowest cases hadn't ended. No rate was checked for a precursor of Mo, Ru or Hf, on a native oxide, or for any precursor on a layer. The fluorinated Si₃N₄ slab isn't in its lowest form. The values here count from the slab as it was prepared, unless they say otherwise.", "definitions": "Energies are electronic ones, in eV, with no zero-point term. A binding energy, a top and a reaction energy count from the surface and the molecule apart, and are negative where they lie lower. A reaction's top is its highest saddle, or what stands in for one, and its products may lie higher still. Its barrier is that top above the whole molecule's bound state, as it's given. No barrier was searched between that state and the gas or a path's start, so the desorption barrier is taken as the binding's size. A reaction's values are those of the site where its path was followed, and its product may lie lower at another. A table of the fastest reaction's rates takes each method's own fastest at each temperature. But on a layer each reaction's way in from the gas was followed too, and gives the top where it's the harder step. A layer's loss counts from the intact layer, with any co-reactant apart. It's that of one of the better-held molecules, so a weaker one may go sooner, and the last ones later. A method that has no value for it is given r²SCAN+rVV10's in the fates. Those and the uptakes are a freshly dosed layer's, before any co-reactant. A star marks what is bound to the surface, and ·H a molecule or ligand that has taken up a hydrogen.", "rates": {"about": "Rates are by transition-state theory, from each named method's energies on r²SCAN+rVV10's structures, with a value for each temperature. The spread is the range of the methods' logarithms. rev-vdW-DF2 and optB88-vdW are close kin, so their agreement shows little. Gases are ideal, with their translation, rigid rotation, symmetry number and spin. Calculated vibrations are r²SCAN+rVV10's harmonic ones, of the whole molecule and of the surface's light atoms that it engages. A small imaginary one counts as real, and any under 50 cm⁻¹ is raised to that. Vibrations from the clean face are r²SCAN+rVV10's harmonic ones for the same sort of state without the inhibitor, so they leave out any entropy that crowding takes. Estimated vibrations come from a rule of ours, which turns a gas's rigid motions into soft vibrations and is fitted to calculated ones, so their prefactors are only typical ones. On 919 calculated states, most of them outside that fit, it misses the free energy's thermal part by 12% on average (about 13-fold in a rate at 280 °C), and by far more with bulky ligands, so it's shifted to match a like calculated state where there is one. Every site is taken to cover 0.2 nm², to match the calculated one, to ignore its neighbours and to trap each molecule that strikes it while it's empty. Desorption follows from that by detailed balance. “At once” marks a constant over kT/h, about 10¹³ s⁻¹, where this theory fails and no spread is given. A reaction's rate is how fast an unreacted site is converted for good, if that were its only reaction. A product can fall back until its by-product leaves, or until a further step uses it up, which is assumed to take a second. Only the time that a site spends unreacted is counted, so a rate can exceed that step's. A layer's group that leaves as a molecule counts as lost only once it's in the gas. An H atom that splits off an arriving molecule on a metal is assumed not to return. The rate includes the wait for a molecule, so it can't exceed the collisions, and methods that all reach that limit may still differ on the barrier. Tunnelling, other conformers and a weakly bound molecule's free gliding are left out, so the spread isn't the whole error. These are single steps on an ideal face, and not rates of growth.", "celsius": [150, 250, 350], "pressures_Pa": {"precursor": 10, "inhibitor": 100, "co-reactant": 100}}, "surfaces": {"Cu(111)": {"is": "bare Cu(111)", "work_function_eV": {"r²SCAN+rVV10": 4.93}}, "fluorinated Si₃N₄": {"is": "amorphous Si₃N₄ with 4.3 F and 4.3 NH per nm²", "note": "This is one patch of 1.2 nm² of one glass, whose sites differ from each other and from other patches'. Its top has tetrahedra that share an edge, which may be unusually reactive.", "slab's_band_edges_from_the_vacuum_eV": {"r²SCAN+rVV10": {"highest_filled": -6.24, "lowest_empty": -2.17}, "HSE06-D3(BJ)": {"highest_filled": -6.92, "lowest_empty": -1.94}}}}, "precursor_on_the_clean_surfaces": {"Cu(111)": {"cell": "0.88 nm², 64 atoms before the gas, 4×4 k-points and 510 eV", "whole_molecule": {"held_by": "4 bonds between its Hf and the face's Cu and 3 bonds between its Cl and the face's Cu", "shortest_distances_Å": {"its Hf to the face's Cu": 2.51, "its Cl to the face's Cu": 2.43}, "its_most_stretched_bond": "Hf–Cl, by 8%", "bader_charge_of_the_bound_molecule_e": -0.3, "binding_energy_eV": {"r²SCAN+rVV10": -1.24, "rev-vdW-DF2": -0.72, "optB88-vdW": -0.78, "spread": "0.52 eV (42%)"}, "vibrations": "calculated", "desorption": {"log10_prefactor_per_second_at_250_C": 16.5, "log10_rate_constant_per_second": {"r²SCAN+rVV10": [3.0, 5.6, 7.4], "rev-vdW-DF2": [9.2, 10.6, 11.6], "optB88-vdW": [8.5, 10.1, 11.1], "spread": [6.2, 5.0, 4.2]}}}, "fastest_reaction_by_r²SCAN+rVV10_at_250_C": {"equation": "HfCl₄ → HfCl₃* + Cl*", "doubts": ["Some of these results are doubtful; see the notes after them."], "sort": "scission of its Hf–Cl bond", "lengths_at_its_top_Å": {"Hf–Cl, parting": 2.95}, "bader_charge_of_the_gas's_atoms_at_its_end_e": -0.21, "reaction_energy_eV": {"r²SCAN+rVV10": -1.19, "rev-vdW-DF2": -0.71, "optB88-vdW": -0.77, "spread": "0.48 eV (40%)"}, "vibrations": "calculated", "log10_prefactor_per_second_at_250_C": 12.8, "notes_on_the_results": {"doubts": ["By r²SCAN+rVV10 at 250 °C its product mostly falls back, so its rate rests on the assumed further step, and would be higher if that is quicker, as when its parts move apart on the metal or one of them desorbs."]}}}, "fluorinated Si₃N₄": {"cell": "1.16 nm², 95 atoms before the gas, 1×1 k-points and 570 eV", "whole_molecule": {"held_by": "1 bond between its Hf and the face's N and 1 hydrogen bond between its Cl and the face's H", "shortest_distances_Å": {"its Hf to the face's N": 2.38, "its Cl to the face's H": 2.4}, "bader_charge_of_the_bound_molecule_e": -0.06, "binding_energy_eV": {"r²SCAN+rVV10": -0.98, "rev-vdW-DF2": -0.8, "optB88-vdW": -0.99, "HSE06-D3(BJ)": -1.17, "ωB97M-V": -1.08, "spread": "0.37 eV (38%)"}, "vibrations": "calculated", "desorption": {"log10_prefactor_per_second_at_250_C": 16.8, "log10_rate_constant_per_second": {"r²SCAN+rVV10": [6.5, 8.5, 9.8], "rev-vdW-DF2": [8.7, 10.2, 11.3], "optB88-vdW": [6.4, 8.4, 9.8], "HSE06-D3(BJ)": [4.3, 6.7, 8.3], "ωB97M-V": [5.3, 7.5, 9.0], "spread": [4.4, 3.5, 3.0]}}}, "fastest_reaction_by_r²SCAN+rVV10_at_250_C": {"equation": "N–H* + HfCl₄ → N–HfCl₃* + HCl", "sort": "exchange of its Cl with the face's N–H", "lengths_at_its_top_Å": {"N–H, parting": 1.55, "H–Cl, forming": 1.41, "Hf–N, forming": 2.07}, "reaction_energy_with_the_by_product_in_the_gas_eV": {"r²SCAN+rVV10": 0.36, "rev-vdW-DF2": 0.37, "optB88-vdW": 0.25, "HSE06-D3(BJ)": 0.11, "ωB97M-V": 0.26, "spread": "0.26 eV (72%)"}, "desorption_barrier_of_the_by_product_eV": {"r²SCAN+rVV10": 0.33, "rev-vdW-DF2": 0.29, "optB88-vdW": 0.36, "HSE06-D3(BJ)": 0.35, "ωB97M-V": 0.33, "spread": "0.07 eV (21%)"}, "vibrations": "calculated and estimated", "log10_prefactor_per_second_at_250_C": 13.1}, "other_reactions": [{"equation": "F* + HfCl₄ → Cl* + HfFCl₃", "r²SCAN+rVV10": {"reaction_energy_with_the_by_product_in_the_gas_eV": 0.35}}, {"equation": "HfCl₄ → HfCl₃* + Cl*, opening one of the face's Si–N bonds", "doubts": ["Some of these results are doubtful; see the notes after them."], "r²SCAN+rVV10": {"reaction_energy_eV": -0.46}, "notes_on_the_results": {"doubts": ["At 250 °C its product mostly falls back.", "One of its bonds parts where no saddle was located, so its saddle is that of another stage."]}}]}}, "inhibitor_on_the_clean_surfaces": {"Cu(111)": {"cell": "0.88 nm², 64 atoms before the gas, 4×4 k-points and 510 eV", "whole_molecule": {"held_by": "1 bond between its S and the face's Cu", "shortest_distances_Å": {"its S to the face's Cu": 2.34}, "bader_charge_of_the_bound_molecule_e": 0.05, "binding_energy_eV": {"r²SCAN+rVV10": -1.14, "rev-vdW-DF2": -0.9, "optB88-vdW": -1.0, "spread": "0.24 eV (21%)"}, "vibrations": "calculated", "desorption": {"log10_prefactor_per_second_at_250_C": 17.3, "log10_rate_constant_per_second": {"r²SCAN+rVV10": [4.6, 7.0, 8.7], "rev-vdW-DF2": [7.4, 9.3, 10.6], "optB88-vdW": [6.3, 8.4, 9.9], "spread": [2.8, 2.3, 1.9]}}}, "fastest_reaction_by_r²SCAN+rVV10_at_250_C": {"equation": "BuSH → SBu* + H*, by S–H scission", "doubts": ["Some of these results are doubtful; see the notes after them."], "sort": "scission of its S–H bond", "lengths_at_its_top_Å": {"S–H, parting": 1.67}, "bader_charge_of_the_gas's_atoms_at_its_end_e": -0.68, "vibrations": "calculated", "log10_prefactor_per_second_at_250_C": 13.1, "notes_on_the_results": {"doubts": ["Its reaction energy is that of a lower form of the product, to which no way was calculated."]}}, "other_reactions": [{"equation": "BuSH → SH* + C₄H₉*", "doubts": ["Some of these results are doubtful; see the notes after them."], "notes_on_the_results": {"doubts": ["At 250 °C its product mostly falls back.", "Its reaction energy is that of a lower form of the product, to which no way was calculated."]}}]}, "fluorinated Si₃N₄": {"cell": "1.16 nm², 95 atoms before the gas, 1×1 k-points and 570 eV", "whole_molecule": {"held_by": "1 hydrogen bond between its S and the face's H", "shortest_distances_Å": {"its S to the face's H": 2.69}, "bader_charge_of_the_bound_molecule_e": 0.03, "binding_energy_eV": {"r²SCAN+rVV10": -0.7, "rev-vdW-DF2": -0.65, "optB88-vdW": -0.84, "HSE06-D3(BJ)": -0.8, "ωB97M-V": -0.78, "spread": "0.19 eV (27%)"}, "vibrations": "calculated", "desorption": {"log10_prefactor_per_second_at_250_C": 16.7, "log10_rate_constant_per_second": {"r²SCAN+rVV10": [9.8, 11.1, 12.0], "rev-vdW-DF2": [10.4, 11.6, 12.4], "optB88-vdW": [8.1, 9.8, 10.9], "HSE06-D3(BJ)": [8.6, 10.2, 11.2], "ωB97M-V": [8.9, 10.4, 11.4], "spread": [2.3, 1.8, 1.5]}}}, "fastest_reaction_by_r²SCAN+rVV10_at_250_C": {"equation": "BuSH → SBu* + H*, by S–H scission, opening one of the face's Si–N bonds", "doubts": ["Some of these results are doubtful; see the notes after them."], "sort": "scission of its S–H bond", "lengths_at_its_top_Å": {"S–H, parting": 1.64, "N–Si, parting": 1.84, "H–N, forming": 1.32, "S–Si, forming": 2.63}, "bader_charge_of_the_gas's_atoms_at_its_end_e": -0.26, "vibrations": "calculated", "log10_prefactor_per_second_at_250_C": 11.8, "notes_on_the_results": {"doubts": ["By r²SCAN+rVV10 at 250 °C its product mostly falls back, so its rate rests on the assumed further step, and would be higher if that is quicker."]}}, "other_reactions": [{"equation": "F* + BuSH → SBu* + HF", "r²SCAN+rVV10": {"reaction_energy_with_the_by_product_in_the_gas_eV": 0.79}}]}}, "inhibitor_layers": {"Cu(111)": {"form": "a layer of C₄H₉S from BuSH, held by S–Cu bonds (BuSH → C₄H₉S* + ½ H₂)", "molecules_in_the_cell": 9, "molecules_per_nm2": 6.1, "height_Å": 7.9, "bonds_to_the_face": {"S–Cu": {"for_each_molecule": 3.0, "mean_Å": 2.31}}, "share_of_the_face_hidden_from_above": 0.97, "widest_opening_from_above_Å": 0.4, "widest_opening_with_one_missing_Å": 2.2, "energy_of_adding_the_first_eV": {"r²SCAN+rVV10": -1.59, "rev-vdW-DF2": -1.2, "optB88-vdW": -1.23, "spread": "0.39 eV (25%)"}, "loss_by_heat": {"equation": "C₄H₉S* → C₄H₉* + S*", "doubts": ["Some of these results are doubtful; see the notes after them."], "reaction_energy_eV": {"r²SCAN+rVV10": 1.39, "rev-vdW-DF2": 1.29, "optB88-vdW": 1.25, "spread": "0.14 eV (10%)"}, "vibrations": "calculated and estimated", "log10_rate_of_crossing_its_top_per_molecule_per_second": {"r²SCAN+rVV10": [-5.1, -1.6, 0.7], "rev-vdW-DF2": [-3.7, -0.5, 1.7], "optB88-vdW": [-3.4, -0.3, 1.9], "spread": [1.7, 1.3, 1.2]}, "notes_on_the_results": {"doubts": ["By r²SCAN+rVV10 at 250 °C its product mostly falls back, so its rate of crossing is an upper limit on its decomposing by this path.", "In C₄H₉S* → C₄H₉* + S* nothing was followed to the gas. Its products lie where the path ended, which may be far above their lowest places. So the molecule may decompose nearly as fast as it crosses that top."]}}, "loss_by_H₂O": {"equation": "C₄H₉S* + H₂O → BuSH + OH*", "doubts": ["Some of these results are doubtful; see the notes after them."], "reaction_energy_with_the_by_product_in_the_gas_eV": {"r²SCAN+rVV10": 1.75, "rev-vdW-DF2": 1.65, "optB88-vdW": 1.76, "spread": "0.11 eV (6%)"}, "the_same_with_the_product_settled_to_a_lower_form_which_the_rates_do_not_use_eV": {"r²SCAN+rVV10": 1.51, "rev-vdW-DF2": 1.42, "optB88-vdW": 1.52, "spread": "0.10 eV (7%)"}, "vibrations": "calculated", "notes_on_the_results": {"doubts": ["A stretch of its way has no located saddle, and a higher one may lie there.", "This is of H₂O's binding. No bound state of the whole molecule was found."]}}}, "fluorinated Si₃N₄": {"form": "a layer of C₄H₉S and H from BuSH, held by S–Si bonds, in which each molecule has opened one of the face's own bonds (BuSH → C₄H₉S* + H*)", "doubts": ["Some of these results are doubtful; see the notes after them."], "molecules_in_the_cell": 2, "molecules_per_nm2": 1.7, "height_Å": 4.8, "bonds_to_the_face": {"S–Si": {"for_each_molecule": 1.0, "mean_Å": 2.11}}, "share_of_the_face_hidden_from_above": 0.54, "widest_opening_from_above_Å": 4.5, "widest_opening_with_one_missing_Å": 7.5, "face's_protons_left_in_the_cell": {"N–H": 7}, "energy_of_adding_the_first_eV": {"r²SCAN+rVV10": -1.66, "rev-vdW-DF2": -1.41, "optB88-vdW": -1.62, "HSE06-D3(BJ)": -1.76, "ωB97M-V": -1.66, "spread": "0.35 eV (21%)"}, "notes_on_the_results": {"doubts": ["By r²SCAN+rVV10 this form wouldn't be taken up in 100 s at 100 Pa and then stay for a second, between 100 and 300 °C, so the layer may not form.", "Its first molecule's energy is -1.67 eV in r²SCAN+rVV10, where the separate calculation of its reactions on the clean face gave -0.65, at another site or in another pose or cell."]}}}, "precursor_on_a_full_layer": {"Cu(111)": {"note": "These take the layer as given, though r²SCAN+rVV10 doesn't show it to stay at 350 °C.", "cell": "1.48 nm², with 234 atoms in the slab and its layer, 2×2 k-points and a cutoff of 510 eV", "whole_molecule": {"held_by": "no bond or hydrogen bond, going by distances", "shortest_distances_Å": {"its Hf to an inhibitor's H": 2.91}, "height_of_its_Hf_above_the_undisturbed_layer's_highest_heavy_atom_Å": 3.7, "bader_charge_of_the_bound_molecule_e": -0.02, "binding_energy_eV": {"r²SCAN+rVV10": -0.3, "rev-vdW-DF2": -0.29, "optB88-vdW": -0.44, "spread": "0.15 eV (50%)"}, "vibrations": "estimated", "desorption": {"log10_rate_constant_per_second": {"r²SCAN+rVV10": ["at once", "at once", "at once"], "rev-vdW-DF2": ["at once", "at once", "at once"], "optB88-vdW": [12.5, "at once", "at once"]}}}, "fastest_reaction_by_r²SCAN+rVV10_at_250_C": {"equation": "HfCl₄ → HfCl₃* + Cl*", "doubts": ["Its way in between the inhibitors wasn't followed all the way from the gas, and may have a higher point.", "Some of these results are doubtful; see the notes after them."], "sort": "scission of its Hf–Cl bond", "lengths_at_its_top_Å": {"Hf–Cl, parting": 3.44}, "vibrations": "from the clean face and estimated", "log10_prefactor_per_second_at_250_C": 12.7, "notes_on_the_results": {"doubts": ["Its product is a neutral HfC₄H₉SCl₃ with no bond to the face or the layer, which could desorb. That wasn't calculated, so its rate isn't that of anything's staying, and leaves out any escape before that product falls back.", "The search moved inhibitors by up to 2.3 Å across the face, and the energies include that. No barrier to those moves was calculated, so the layer may block more than this shows.", "Other bonds changed too, or an inhibitor was pushed up, and the energies include that."]}}}, "fluorinated Si₃N₄": "It wasn't calculated, since this layer isn't shown to stay at any of these temperatures, by any of the methods."}, "precursor_on_a_layer_with_one_molecule_missing": {"Cu(111)": {"note": "These take the layer as given, though r²SCAN+rVV10 doesn't show it to stay at 350 °C.", "cell": "1.48 nm², with 220 atoms in the slab and its layer, 2×2 k-points and a cutoff of 510 eV", "not_searched": ["The products of scission of its Hf–Cl bond didn't keep their bonds as DFT relaxed them."], "whole_molecule": {"held_by": "no bond or hydrogen bond, going by distances", "shortest_distances_Å": {"its Hf to an inhibitor's H": 3.04}, "height_of_its_Hf_above_the_undisturbed_layer's_highest_heavy_atom_Å": 1.5, "bader_charge_of_the_bound_molecule_e": 0.01, "binding_energy_eV": {"r²SCAN+rVV10": -0.52, "rev-vdW-DF2": -0.45, "optB88-vdW": -0.69, "spread": "0.24 eV (46%)"}, "vibrations": "estimated", "desorption": {"log10_prefactor_per_second_at_250_C": 16.5, "log10_rate_constant_per_second": {"r²SCAN+rVV10": [11.6, 12.6, "at once"], "rev-vdW-DF2": [12.4, "at once", "at once"], "optB88-vdW": [9.6, 10.9, 11.8], "spread": [2.8, null, null]}}}}, "fluorinated Si₃N₄": "It wasn't calculated, since this layer isn't shown to stay at any of these temperatures, by any of the methods."}, "comparison": {"about": "These are calculated steps on ideal slabs, and no forecast of whether or where a film grows, even where the methods agree. A rule that we built on such steps called 22 of 50 published cases of selective deposition rightly (44%), where always saying “no selectivity” gets 25. What follows comes from the same states as the rates above. The precursor's uptake is how often an empty site gains it for at least a second. Where the bound molecule stays that long, every collision is assumed to count, less any that a calculated saddle before that state turns back. Otherwise it's the collisions times the chance of its likeliest reaction that leaves its central atom there. It has a range where a product can fall back or carry that atom off, or where the whole molecule, if it ignored its neighbours, would fill most sites but leaves within a second, as the further step that uses that state up takes a second or no time. Where r²SCAN+rVV10 has a by-product leave within that second, its calculated exit is the further step, and gives no range. By our own criterion the inhibitor stays where a lone molecule takes the layer's form within 100 s at 100 Pa, and then can't return to the gas within a second. A form that loses an H to a metal, or an acidic one to a bare metallic nitride's N or a metal's adsorbed O (whose hop to the metal is assumed), stays instead unless it's over 0.2 eV uphill in free energy, with that H adsorbed or gone as H₂ at 0.1 Pa, and always where we lack the H's energy. The layer is then taken to be complete, unless heat removes one of its molecules, or takes one over the top of a scission on a metal (other than a β hydrogen's), within a second, which may only thin it, and the precursor then has no rate. Nor has it where a form that wouldn't last crosses such a top, or loses one of two fragments other than H, sooner than it returns to the gas. Otherwise, where no form stays the surface is taken to be clean, though a few molecules may still break there, and where only another form does, whose layer wasn't calculated, the precursor has no rate. A layer is full by our own cut-off on what a further molecule gains, and a missing molecule's site is as it was before the inhibitor came. Further bonds, cross-links and reactions of a molecule's leftover ligands are left out, and only a few sorts of loss were searched. A form that has given off a by-product is assumed not to return, though on a hydroxylated oxide it might, by taking a neighbouring OH's proton.", "the_inhibitor's_fate": {"Cu(111)": {"r²SCAN+rVV10": ["stays", "stays", "may decompose"], "rev-vdW-DF2": ["stays", "stays", "may decompose"], "optB88-vdW": ["stays", "stays", "thins or decomposes"]}, "fluorinated Si₃N₄": {"r²SCAN+rVV10": ["doesn't stay by the paths that were found", "doesn't stay by the paths that were found", "doesn't stay by the paths that were found"], "rev-vdW-DF2": ["doesn't stay by the paths that were found", "doesn't stay by the paths that were found", "doesn't stay by the paths that were found"], "optB88-vdW": ["has no known fate (its layer's energies and a lone molecule's disagree)", "has no known fate (its layer's energies and a lone molecule's disagree)", "has no known fate (its layer's energies and a lone molecule's disagree)"], "HSE06-D3(BJ)": ["doesn't stay by the paths that were found", "doesn't stay by the paths that were found", "has no known fate (its layer's energies and a lone molecule's disagree)"], "ωB97M-V": ["doesn't stay by the paths that were found", "doesn't stay by the paths that were found", "doesn't stay by the paths that were found"]}}, "log10_of_the_precursor's_uptake_on_Cu(111)_over_that_on_fluorinated Si₃N₄": {"without the inhibitor": {"r²SCAN+rVV10": ["3.4 to 6.4", "0.4 to 5.9", "-1.6 to 5.6"], "rev-vdW-DF2": ["-1.5 to 7.3", "-3.6 to 6.6", "-5.0 to 6.0"], "optB88-vdW": ["-2.7 to 5.4", "-4.5 to 5.1", "-5.7 to 4.8"], "spread": [6.1, 4.9, 4.1]}}, "at_250_C": {"the inhibitor": "By r²SCAN+rVV10, on Cu(111) the inhibitor stays, and on fluorinated Si₃N₄ it doesn't stay by the paths that were found. On Cu(111) heat breaks up a better-held molecule of the layer in very roughly 10^2 s (C₄H₉S* → C₄H₉* + S*, +1.4 eV), though its fragments lie so high, where its path ended, that they would nearly always rejoin. What that leaves can differ from the calculated gap. By optB88-vdW, on fluorinated Si₃N₄ it has no known fate (its layer's energies and a lone molecule's disagree).", "without the inhibitor": "By r²SCAN+rVV10, on Cu(111) the precursor is taken up by reacting (HfCl₄ → HfCl₃* + Cl*), at about 10^-1 s⁻¹, or at about 10^4 s⁻¹ if that product, which can fall back, is used up at once. On fluorinated Si₃N₄ the precursor is taken up by reacting (N–H* + HfCl₄ → N–HfCl₃* + HCl), at about 10^-2 s⁻¹. On fluorinated Si₃N₄ the precursor also reacts and leaves again (F* + HfCl₄ → Cl* + HfFCl₃), at about 10^-3 s⁻¹, which doesn't deposit its central atom but changes the face. Its calculated uptake is left undecided between the two by all 3 methods."}}, "run_times": {"about": "Measured hours of all the calculations that this pair draws on, most of which other records share. A card is a GPU.", "programs": ["dft", "dft", "PET-MAD-S 1.6.0", "dft-python", "simple-dftd3 1.7"], "r²SCAN+rVV10": {"core_hours": 1124.63}, "rev-vdW-DF2": {"core_hours": 176.0}, "optB88-vdW": {"core_hours": 182.26}, "HSE06-D3(BJ)": {"core_hours": 26.27}, "ωB97M-V": {"core_hours": 110.39, "card_hours": 0.01}, "searches, and other runs": {"core_hours": 866.82, "card_hours": 0.25}}}